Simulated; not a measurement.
{"fragment": "CH3C(O)CC(CH)O", "formula": "C5H4O2", "face": "Ir(211)", "about": "Part of a network of reactions for the thermal atomic layer deposition of Ir on itself. The slab was cut from the crystal at rev-vdW-DF2's lattice (a = 3.859 Å), and is 8.5 Å thick, with its lowest 50% of atoms held. It has (111) terraces three atoms wide, between (100) steps. In rev-vdW-DF2's tests of this slab with Cl, CO and an adatom, a finer k-mesh than the energies' moved an energy of adsorption by up to 0.008 eV (0.4%), a wider cell (where the site was the same) by 0.009 eV (0.5%), and more held layers by 0.02 eV (1.2%), where the percentages are of those energies' mean size.", "method": "Plane-wave PAW DFT. rev-vdW-DF2 made the structures and vibrations, from starts that learned potentials proposed, and r²SCAN+rVV10, optB88-vdW and RPBE are single points on those structures. optB88-vdW is close kin to rev-vdW-DF2, so their agreement shows little, and RPBE has no dispersion, so it binds large fragments too weakly. A star marks what is adsorbed. Each fragment is alone in its cell on a clean face, where a film that grows is crowded and rough. Energies are electronic, with no zero-point energy unless they say so. The slab is Ir72, with its lowest 36 atoms held, in a cell of 1.09 nm² by 25 Å, with a dipole correction. Its k-mesh is 2×2 shifted for structures and 3×3 shifted for energies, which are extrapolated from a Gaussian smearing of 0.2 eV. Each energy had a search for lower electronic states. rev-vdW-DF2's also tested for a magnet, and the other methods have spin only where it found one. Free molecules and solids were relaxed in rev-vdW-DF2 too, in cells and meshes of their own, and each method has one cutoff for them and the slab. Atoms count as bonded within 1.22 times the sum of their covalent radii plus 0.1 Å, and hollows of different stacking aren't told apart. Wavenumbers are with the slab held still, so by the reduced mass the stretch of a bond to one of its atoms is too low, by up to about half where that atom is much the lighter.", "search": "The learned potential PET-MAD relaxed 112 starts, which were made by docking it at random sites. It then tried 96 changes to the lowest. Another learned potential relaxed 144 more starts. DFT relaxed 5 of the proposed structures.", "known_errors": ["Against 9 binding energies of H, O and small molecules on Ru, Rh and Ir, derived from measurements, the mean absolute error was 0.33 eV (29% of the mean size) in rev-vdW-DF2, 0.49 (43%) in r²SCAN+rVV10, 0.33 (29%) in optB88-vdW and 0.29 (25%) in RPBE. In rev-vdW-DF2, all of them were too strong. RPBE's error is mostly that of NH₃ and two alkanes, which it binds too weakly or not at all. In rev-vdW-DF2, 7 differences between them of over 0.2 eV (0.61 on average) were 25% off, and 100% had the right sign. So rev-vdW-DF2 missed our pass mark (0.2 eV and 25%, with differences under 50% off and 85% right in sign). Trends between faces are barely tested. No measured case had a halogen, a precursor or a large ligand, or was on Mo or a compound.", "A random 75 early fragments were searched again, about three times as hard and from another seed. In rev-vdW-DF2 that found a state over 0.1 eV lower (3% of a mean formation energy) in 6 of them, by at most 0.8 eV. The larger ones among them had had about 50 to 65 starts on PET-MAD, where later ones have 112."], "first_starts_that_became_something_else_on_PET-MAD": {"cyclo[C(C(CH3)(O))C(O)CH]*": 8, "CH3C(O)CCCH* + O*": 1, "CH3C(O)CCHCO*": 1, "cyclo[C(CH3)CC(O)CHO]*": 1, "others": 2}, "formation_energy_eV": {"reaction": "5 CH4(g) + 2 H2O(g) → CH3C(O)CC(CH)O* + 10 H2(g)", "rev-vdW-DF2": 4.68, "r²SCAN+rVV10": 5.01, "optB88-vdW": 4.72, "RPBE": 7.24, "range": "2.56 eV, 47% of their mean size (0.33 eV without RPBE)", "signs": "agree"}, "in_rev-vdW-DF2": {"bonded": "C to 2 Ir (×2); O to 1 Ir (×2)", "bonds_to_the_slab_Å": {"C1–Ir(s)": [2.05, 2.11], "O4–Ir(s)": [2.17], "C5–Ir(s)": [2.05, 2.21], "O11–Ir(s)": [2.07]}, "own_bonds_Å": {"C1–C3": 1.47, "C3–O4": 1.3, "C3–C5": 1.47, "C5–C6": 1.46, "C6–C7": 1.5, "C6–O11": 1.28}, "bader_charge_e": -0.85, "bader_charges_e": {"C1": -0.25, "C3": 0.73, "O4": -1.05, "C5": -0.25, "C6": 0.78, "C7": 0.02, "O11": -1.04}, "work_function_eV": {"clean": 5.53, "with_it": 4.99}, "d_band_centre_of_the_bonded_atoms_when_clean_eV": -2.07, "largest_move_of_a_slab_atom_Å": 0.11, "wavenumbers_cm-1": "76 118 139 163 226 270 285 305 313 398 437 494 536 613 638 692 807 864 966 968 987 1125 1180 1271 1282 1334 1363 1408 1422 2929 2985 3000 3057", "poses_and_their_eV_above_it_on_the_structures_mesh": [["C to 2 Ir (×2); O to 1 Ir", -0.01], ["C to 2 Ir (×2); O to 1 Ir (×2)", 0.0], ["C to 2 Ir (×2); O to 1 Ir", 0.25], ["C to 2 Ir (×2); C to 1 Ir; O to 1 Ir (×2)", 0.38], ["C to 2 Ir; O to 1 Ir (×2); C to 1 Ir", 0.4]], "structure_Å": "C1 0.00 0.00 0.77; H2 -0.37 0.82 1.41; C3 1.41 -0.32 1.04; O4 2.20 0.65 1.37; C5 1.92 -1.70 0.88; C6 2.98 -2.22 1.73; C7 3.62 -1.43 2.83; H8 4.31 -0.70 2.38; H9 2.87 -0.86 3.39; H10 4.18 -2.11 3.49; O11 3.37 -3.44 1.62; Ir(s) 0.13 0.50 -1.27; Ir(s) -1.34 -1.34 -0.01; Ir(s) 2.64 1.36 -0.64; Ir(s) 2.29 -1.28 -1.25; Ir(s) 0.72 -3.10 -0.03; Ir(s) 2.93 -4.71 0.05"}, "run_times": ["a search for a fragment's poses with the learned potential PET-MAD (83 atoms): 1,118 s on 16 vCPUs (Intel Xeon).", "relaxations with a learned potential, and not DFT (83 atoms): 15 s on one shared H100.", "rev-vdW-DF2 relaxation of a slab, 6 runs (72 to 83 atoms): 37 to 202 s each on 16 vCPUs (AMD EPYC, Intel Xeon).", "rev-vdW-DF2 single point on a slab, with a search for lower electronic states, 4 runs (72 to 83 atoms): 23 to 402 s each on 16 vCPUs (AMD EPYC).", "r²SCAN+rVV10 single point on a slab, with a search for lower electronic states, 2 runs (72 to 83 atoms): 120 to 199 s each on 16 vCPUs (AMD EPYC).", "optB88-vdW single point on a slab, with a search for lower electronic states, 2 runs (72 to 83 atoms): 48 to 57 s each on 16 vCPUs (AMD EPYC).", "RPBE single point on a slab, with a search for lower electronic states, 2 runs (72 to 83 atoms): 37 to 158 s each on 16 vCPUs (AMD EPYC, Intel Xeon).", "rev-vdW-DF2 force constants of an adsorbate by finite differences in the DFT code, 2 runs (83 atoms): 909 to 933 s each on 16 vCPUs (AMD EPYC, Intel Xeon)."]}